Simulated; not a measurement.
{"formula": "NiV3S6", "space_group": "P-1", "property": "magnetic moments under pressure", "method": {"name": "r²SCAN, from cells of slightly less and more volume with the shape and atoms relaxed, at 0 K", "program": "dft", "known_error": "In our tests of r²SCAN on three strongly magnetic metals, the net moment's fall with pressure was within 12% of the measured one in two of them, but three times too small in YFe₂, and in 29 crystals whose d ln m/d ln V was 1 or more, another meta-GGA found no magnetic order in half, and typically differed by a factor of two in the rest."}, "notes": ["The remaining notes are on the crystal's structure and ground state.", "Without a U, r²SCAN can turn an insulating sulfide or selenide with moments into a metal, as r²SCAN did GaV₄S₈ in our tests, though most such metals had no gap in HSE06 either.", "r²SCAN can give a metal moments that are too large, or that the real one lacks, and can choose the wrong order."], "caution": "The crystal's structure or ground state is in some doubt; see the notes after the results.", "structure": {"cell": {"a": 5.797, "b": 5.869, "c": 6.48, "alpha": 90.57, "beta": 115.53, "gamma": 119.19}, "sites": [["Ni", "1a", 0, 0, 0], ["V", "1g", 0, 0.5, 0.5], ["V", "2i", 0.3727, 0.1993, 0.5261], ["S", "2i", 0.1487, 0.9117, 0.7351], ["S", "2i", 0.164, 0.7558, 0.2517], ["S", "2i", 0.4985, 0.4074, 0.2431]], "relaxed_in": "r²SCAN", "starting_structure": "a calculated one from the Materials Project"}, "values": {"log_moment_slope_with_log_volume": null, "hydrostatic_bulk_modulus_GPa": null}, "ground_state": {"method": "r²SCAN", "program": "dft", "energy_above_hull_meV_per_atom": 36, "magnetic_order": "ferrimagnetic"}, "notes_on_the_results": {"notes": ["Under pressure the cell has a strain that costs next to nothing, so no slope is given.", "The remaining notes are on the crystal's structure and ground state.", "The crystal's relaxation began in space group R-3 with 10 atoms in the primitive cell, and didn't keep that symmetry.", "Against the structure on which the magnetic orders were first compared, the lowest one's relaxation strains the crystal by up to 2.7% and shifts atoms by up to 0.14 Å."]}, "run_times": {"this_property": ["r²SCAN relaxation in a fixed cell, 7 runs (20 atoms, 280 k-points, spin-polarised): from 3.0 min (5 steps) to 4.5 min (6 steps) on 16 vCPUs (AMD EPYC), summing to 27 min."]}}